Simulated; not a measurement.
{"formula": "TlP2IO8", "space_group": "C2/m", "property": "effective masses", "method": {"name": "r²SCAN without spin–orbit coupling or phonons, as the bare bands' conductivity masses, averaged over each edge's carriers at 300 K", "program": "The DFT code and BoltzTraP2 26.3.1", "known_error": "Without spin–orbit coupling, masses in compounds of Tl, Pb, Bi, Po or At can be far off, and in our tests on two lead chalcogenides were about four times the measured ones or more."}, "notes": ["A carrier's mass is the harmonic mean over directions.", "The distance to the next band is the least at one k-point, among the states within 0.1 eV of the edge.", "Spin–orbit coupling on its heavy atoms can change the masses markedly.", "Values are capped at 50 mₑ. A heavier mass is only rough, and the interpolation's noise can make it far too light.", "Coordinates of k are in the reciprocal axes of the conventional cell.", "The remaining notes are on the crystal's structure and ground state.", "The gap in r²SCAN is typically 20 to 30% too narrow, by our tests.", "With spin–orbit coupling a gap in r²SCAN is usually too narrow, so it needn't be nearer the real one than the gap without."], "caution": "Some of these results are doubtful; see the notes after them.", "values": {"electron_mass_mₑ": 1.1, "electron_masses_by_direction_mₑ": {"along b": 0.39, "at 9° from [10−1]": 5.7, "at 7° from [101]": "over 50"}, "electron_density_of_states_mass_mₑ": 4.6, "effective_density_of_conduction_states_at_300_K_per_cm3": 2.5e+20, "conduction_bottom_at": "near k = (0.67, 0, −0.42)", "distance_to_the_next_conduction_band_eV": 0.45, "hole_mass_mₑ": 1.7, "hole_masses_by_direction_mₑ": {"along [10−1]": 0.96, "at 2° from [101]": 2.1, "along b": 4.0}, "hole_density_of_states_mass_mₑ": 3.2, "effective_density_of_valence_states_at_300_K_per_cm3": 1.4e+20, "valence_top_at": "near k = (0, 0.24, 0)", "distance_to_the_next_valence_band_eV": 0.57}, "structure": {"cell": {"a": 8.256, "b": 5.337, "c": 8.535, "beta": 95.27}, "sites": [["Tl", "2a", 0, 0, 0], ["P", "4i", 0.3735, 0, 0.6998], ["I", "2c", 0, 0, 0.5], ["O", "4i", 0.2486, 0, 0.55], ["O", "4i", 0.308, 0, 0.8552], ["O", "8j", 0.0156, 0.2643, 0.3201]], "relaxed_in": "r²SCAN", "starting_structure": "a calculated one from the Alexandria database"}, "ground_state": {"method": "r²SCAN", "program": "dft", "energy_above_hull_meV_per_atom": 102, "magnetic_order": "none"}, "notes_on_the_results": {"notes": ["Electrons, whose edge lies at a point near k = (0.67, 0, −0.42): 0.39 mₑ along b, 5.68 at 9° from [10−1] and 53 at 7° from [101], with a harmonic mean of 1.07. Their density-of-states mass, with all bands and valleys, is 4.60 mₑ. At the edge's own wavevector, the next band lies 0.85 eV higher. Among the states within 0.1 eV of the edge, that vertical distance falls to about 0.45 eV.", "HSE06 puts the conduction bottom near k = (0.8, 0, −0.3), so the electrons' masses may differ from these.", "With spin–orbit coupling the conduction bottom is at Γ, so the electrons' masses may differ from these."]}, "run_times": {"this_property": ["r²SCAN single point with band energies, 2 runs (12 atoms, 50 k-points): 7 s (bands at 2 k-points) and 16 s (bands at 85 k-points) on 4 vCPUs (Intel Xeon).", "r²SCAN single point with band energies, 4 runs (12 atoms, 50 k-points): from 8 s (bands at 256 k-points) to 24 s (bands at 320 k-points) on 16 vCPUs (Intel Xeon), summing to 71 s.", "BoltzTraP2, band interpolation and Boltzmann transport (12 atoms, 2 bands, 590 irreducible k-points): 5 s on 4 vCPUs (AMD EPYC).", "Together these used 21 vCPU-minutes."]}}